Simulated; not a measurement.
{"step": "Ru(tmm)(CO)3* → Ru(CO)3* + tmm*", "abbreviations": {"tmm": "trimethylenemethane, C4H6"}, "face": "RuAl(110)", "about": "Part of a network of reactions for the thermal atomic layer deposition of RuAl on itself. The slab was cut from the crystal at rev-vdW-DF2's lattice (a = 2.993 Å), and is 6.3 Å thick, with its lowest 50% of atoms held and Al and Ru outermost. In rev-vdW-DF2 its surface energy is 42% above that of the lowest face that was tried, (100), at chemical potentials midway between those of the film's equilibria with its two neighbouring solids. In rev-vdW-DF2's tests of this slab with Cl, CO and an adatom, a finer k-mesh than the energies' moved an energy of adsorption by up to 0.007 eV (0.4%), a wider cell (where the site was the same) by 0.01 eV (0.6%), and more held layers by 0.05 eV (2.7%), where the percentages are of those energies' mean size. The clean slab has no moment in rev-vdW-DF2, but r²SCAN+rVV10 has a magnetic state that is 1 meV an atom lower, which isn't used.", "method": "Plane-wave PAW DFT in our DFT code. rev-vdW-DF2 made the structures and vibrations, from starts that learned potentials proposed, and r²SCAN+rVV10, optB88-vdW and RPBE are single points on those structures. optB88-vdW is close kin to rev-vdW-DF2, so their agreement shows little, and RPBE has no dispersion, so it binds large fragments too weakly. A star marks what is adsorbed. Each fragment is alone in its cell on a clean face, where a film that grows is crowded and rough. Energies are electronic, with no zero-point energy unless they say so. The slab is Al56Ru56, with its lowest 56 atoms held, in a cell of 1.77 nm² by 25 Å, with a dipole correction. Its k-mesh is 2×2 shifted for structures and 3×3 shifted for energies, which are extrapolated from a Gaussian smearing of 0.2 eV. Each energy had a search for lower electronic states. rev-vdW-DF2's also tested for a magnet, and the other methods have spin only where it found one. Wavenumbers are with the slab held still, so by the reduced mass the stretch of a bond to one of its atoms is too low, by up to about half where that atom is much the lighter. Reactants and products are each at their lowest found, and apart, from runs that aren't among those timed here. For a metal complex that any cycle doses, a whole silane, H2, O2, O3 and N2O, that is only among the forms in which it lands from the gas. Free molecules and solids were relaxed in rev-vdW-DF2 too, in cells and meshes of their own, and each method has one cutoff for them and the slab. Atoms count as bonded within 1.22 times the sum of their covalent radii plus 0.1 Å, and hollows of different stacking aren't told apart.", "search": "The learned potential PET-MAD began 32 scans, and refined the lowest, which it also tried at 24 other places. Another learned potential climbed from 32 copies of the lowest tops. DFT tried 2 of the lowest paths, and a lower one may exist. Moves between sites and conformers are taken to be faster than the step. One calculator jumped between all these structures, which is the likely cause of any warning on its trajectory's energy.", "known_errors": ["Against 15 barriers of small molecules on Ru, Rh, Ir and NiAl, derived from measurements (three are those of functionals that match molecular beams, one of them RPBE), the mean absolute error was 0.41 eV (46% of the mean size) in rev-vdW-DF2, 0.50 (55%) in r²SCAN+rVV10, 0.35 (39%) in optB88-vdW and 0.16 (18%) in RPBE. On average rev-vdW-DF2 put the 7 from the gas 0.56 eV (77%) too low, the 5 splittings on the surface 0.29 eV (31%) too low and the 3 recombinations 0.28 eV (22%) too high. In rev-vdW-DF2, 29 differences between them of over 0.2 eV (0.87 on average) were 58% off, and 86% had the right sign. So rev-vdW-DF2 missed our pass mark (0.2 eV and 25%, with differences under 50% off and 85% right in sign). RPBE met it. Trends between faces are barely tested. No measured case had a halogen, a precursor or a large ligand, or was on Mo or a silicide.", "In all 26 whole reactions that were checked against tabulated enthalpies (of metal halides, carbonyls and RuO₄), all four methods put the way from the gaseous precursor to the film too far uphill, by a mean 1.6 to 1.9 eV a molecule (47% to 57% of the mean size). Their spread doesn't show this error, and how it's shared among the steps is unknown.", "A random 162 steps were searched again on PET-MAD alone, about three times as hard and from another seed. In rev-vdW-DF2 its top was over 0.1 eV lower (about 14% of a typical barrier) in 24, and that much higher in 11. Only 10 of the lower ones were converged saddles that lead to the products, and those were at most 0.5 eV lower.", "As a test of the program alone, VASP made r²SCAN+rVV10 single points on the same structures for 1099 steps of smaller fragments without spin. Its barriers differed from our DFT code's by a mean 0.004 eV (0.6% of their mean size), and by at most 0.03."], "outcome": "The top is a saddle that was converged on DFT's forces, with a negative curvature along its mode. DFT relaxations from its two sides gave the structures before and after it. Those could stop at 0.05 eV/Å, so either may be a shelf and no true minimum. It's the highest point of a path of several stages, not all of which DFT followed. The reactants are still whole on both sides of this saddle, so it only changes how they're bound. A further search went on from there towards the products, and its top lies 0.07 eV lower in rev-vdW-DF2, though that is no converged saddle.", "top_above_the_reactants_eV": {"rev-vdW-DF2": 0.22, "r²SCAN+rVV10": 0.12, "optB88-vdW": 0.28, "RPBE": 0.34, "range": "0.22 eV, 92% of their mean size (0.16 eV without RPBE)"}, "top_above_the_free_molecule_eV": {"rev-vdW-DF2": -2.87, "r²SCAN+rVV10": -3.39, "optB88-vdW": -2.62, "RPBE": -0.58, "range": "2.81 eV, 119% of their mean size (0.77 eV without RPBE)", "signs": "agree"}, "reaction_energy_eV": {"rev-vdW-DF2": -1.09, "r²SCAN+rVV10": -1.37, "optB88-vdW": -0.96, "RPBE": -0.86, "range": "0.51 eV, 48% of their mean size (0.41 eV without RPBE)", "signs": "agree"}, "rates": {"about": "By transition-state theory, at kT/h over the highest in free energy of the top and the two sides, with no tunnelling, diffusion or count of equivalent paths. Where two fragments meet, a constant is per site, and is to be multiplied by both coverages. The adsorbate's atoms vibrate harmonically on a rigid slab, with imaginary modes and those under 50 cm⁻¹ raised to that, which understates the entropy of what is loosely bound.", "°C": [200, 300, 400], "forward": {"rev-vdW-DF2_zero_point_change_to_the_top_eV": -0.09, "rev-vdW-DF2_prefactor_over_the_top_at_300_°C_per_s": "3.7e+12", "log10_rate_constant_per_s": {"rev-vdW-DF2": [11.1, 11.4, 11.6], "r²SCAN+rVV10": [12.3, 12.3, 12.4], "optB88-vdW": [10.6, 10.9, 11.2], "RPBE": [9.8, 10.3, 10.7], "range": [2.5, 2.0, 1.7], "range_without_RPBE": [1.7, 1.4, 1.2]}}, "backward": {"rev-vdW-DF2_zero_point_change_to_the_top_eV": -0.02, "rev-vdW-DF2_prefactor_over_the_top_at_300_°C_per_s": "1.0e+13", "log10_rate_constant_per_s": {"rev-vdW-DF2": [-0.8, 1.6, 3.3], "r²SCAN+rVV10": [-2.6, 0.1, 2.0], "optB88-vdW": [0.1, 2.4, 4.0], "RPBE": [0.4, 2.6, 4.2], "range": [3.0, 2.5, 2.2], "range_without_RPBE": [2.7, 2.3, 2.0]}}, "from_the_gas": {"about": "Of an ideal gas that is trapped at every collision, and then either leaves or takes this step, on 15 sites a nm².", "collisions_per_site_and_s_at_10_Pa": [5200.0, 4700.0, 4400.0], "log10_chance_per_collision": {"rev-vdW-DF2": [0.0, 0.0, 0.0], "r²SCAN+rVV10": [0.0, 0.0, 0.0], "optB88-vdW": [0.0, 0.0, 0.0], "RPBE": [-0.1, -0.8, -1.5], "range": [0.1, 0.8, 1.5], "range_without_RPBE": [0.0, 0.0, 0.0]}}}, "in_rev-vdW-DF2": {"apart": {"Ru(tmm)(CO)3*": "Ru to 2 Al and 2 Ru; C to 1 Ru; C to 1 Al and 2 Ru (×2); O to 1 Ru (×2)", "Ru(CO)3*": "Ru to 2 Al and 2 Ru; C to 1 Al and 2 Ru (×3); O to 1 Ru", "tmm*": "C to 1 Ru (×4)"}, "along_the_path": {"before": {"eV_against_the_top_on_the_structures_mesh": -0.15, "parting_Ru1–C2_Å": 2.23, "bonded": "Ru to 2 Al and 2 Ru; C to 1 Ru; C to 1 Al and 2 Ru (×2); O to 1 Ru (×2)"}, "top": {"eV_against_the_top_on_the_structures_mesh": 0.0, "parting_Ru1–C2_Å": 2.21, "bonded": "Ru to 2 Al and 2 Ru; C to 1 Al and 1 Ru; C to 1 Ru; H to 1 Ru; C to 1 Al and 2 Ru (×2); O to 1 Ru (×2)"}, "after": {"eV_against_the_top_on_the_structures_mesh": -0.03, "parting_Ru1–C2_Å": 2.25, "bonded": "Ru to 2 Al and 2 Ru; C to 1 Ru (×2); H to 1 Ru; C to 1 Al and 2 Ru (×2); O to 1 Ru (×2)"}}, "at_the_top": {"bonds_to_the_slab_Å": {"Ru1–Al(s)": [2.68, 2.69], "Ru1–Ru(s)": [2.88, 2.94], "C6–Ru(s)": [2.2], "C6–Al(s)": [2.52], "C9–Ru(s)": [2.51], "H11–Ru(s)": [1.94], "C14–Ru(s)": [1.98, 2.31], "C14–Al(s)": [2.38], "O15–Ru(s)": [2.21], "C16–Ru(s)": [2.03, 2.47], "C16–Al(s)": [2.38], "O17–Ru(s)": [2.22]}, "own_bonds_Å": {"Ru1–C2": 2.21, "Ru1–C5": 2.43, "C2–C5": 1.44, "C5–C6": 1.49, "C5–C9": 1.42, "C9–H11": 1.15, "Ru1–C12": 1.9, "C12–O13": 1.15, "Ru1–C14": 2.12, "C14–O15": 1.25, "Ru1–C16": 2.01, "C16–O17": 1.25}, "bader_charge_e": -1.89, "bader_charges_e": {"Ru1": 0.3, "C2": -0.12, "C5": -0.06, "C6": -0.31, "C9": -0.24, "C12": 0.97, "O13": -1.1, "C14": 0.3, "O15": -1.08, "C16": 0.35, "O17": -1.08}, "work_function_eV": {"clean": 4.91, "with_it": 4.85}, "d_band_centre_of_the_bonded_atoms_when_clean_eV": -0.83, "largest_move_of_a_slab_atom_Å": 0.15, "wavenumbers_cm-1": "45i 50 76 104 112 120 149 152 166 176 216 280 281 294 321 331 342 372 403 408 420 442 466 485 527 549 583 592 666 778 840 882 957 981 1028 1083 1084 1256 1272 1355 1392 1422 1427 1436 1998 2385 2820 2914 3023 3088 3099", "structure_Å": "Ru1 0.00 0.00 2.10; C2 -1.69 -0.11 3.52; H3 -1.26 -0.42 4.48; H4 -2.35 0.76 3.60; C5 -2.09 -1.14 2.60; C6 -3.43 -1.03 1.95; H7 -4.03 -0.24 2.42; H8 -3.96 -1.98 2.20; C9 -1.25 -2.25 2.33; H10 -0.43 -2.50 3.01; H11 -1.79 -3.20 1.95; C12 0.92 0.22 3.74; O13 1.47 0.43 4.73; C14 1.97 -0.57 1.55; O15 3.06 -0.42 2.13; C16 0.01 1.96 1.66; O17 0.57 2.96 2.16; Al(s) -1.33 -0.83 -0.08; Al(s) 1.19 0.93 -0.13; Ru(s) -1.27 1.75 0.11; Ru(s) 1.20 -1.67 0.09; Al(s) -3.73 -2.55 -0.03; Ru(s) -3.76 0.00 0.03; Ru(s) -1.24 -3.40 0.10; Ru(s) 3.61 0.03 0.04; Ru(s) 1.12 3.51 0.09"}}, "notes": ["Whatever has over nine atoms other than H is in a wider cell than the rest. Each energy is taken against its own cell's clean slab."], "doubts": ["Some of these results are doubtful; see the notes after them."], "notes_on_the_results": {"doubts": ["Ru(tmm)(CO)3* has a pose 0.35 eV lower in rev-vdW-DF2 that counts as broken, though its Ru–C distance is only 2.81 Å, so its energy depends on where a bond is taken to end."]}, "run_times": ["a search for a fragment's poses with the learned potential PET-MAD (129 atoms): 1,733 s on 16 vCPUs (AMD EPYC).", "a search for a step's saddles with the learned potential PET-MAD, 2 runs (129 atoms): 2,002 to 3,727 s each on 16 vCPUs (AMD EPYC).", "rev-vdW-DF2 search for a saddle and its ends in our DFT code, with the learned potential PET-MAD choosing the steps, 2 runs (129 atoms): 1,299 to 1,620 s each on 16 vCPUs (AMD EPYC, Intel Xeon).", "rev-vdW-DF2 relaxation of a slab in our DFT code (112 atoms): 59 s on 16 vCPUs (Intel Xeon).", "rev-vdW-DF2 single point on a slab in our DFT code, with a search for lower electronic states, 3 runs (112 to 129 atoms): 43 to 1,478 s each on 16 vCPUs (AMD EPYC, Intel Xeon).", "r²SCAN+rVV10 single point on a slab in our DFT code, with a search for lower electronic states, 2 runs (112 to 129 atoms): 177 to 262 s each on 16 vCPUs (AMD EPYC).", "optB88-vdW single point on a slab in our DFT code, with a search for lower electronic states, 2 runs (112 to 129 atoms): 117 to 302 s each on 16 vCPUs (AMD EPYC, Intel Xeon).", "RPBE single point on a slab in our DFT code, with a search for lower electronic states, 2 runs (112 to 129 atoms): 69 to 107 s each on 16 vCPUs (AMD EPYC, Intel Xeon).", "searches for saddles and their ends with a learned potential, and not DFT (129 atoms): 43 s on one shared H100.", "rev-vdW-DF2 force constants of an adsorbate by finite differences in our DFT code, 3 runs (129 atoms): 1,142 to 2,200 s each on 16 vCPUs (AMD EPYC, Intel Xeon)."]}